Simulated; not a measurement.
{"formula": "Y3Ga5O12", "space_group": "Ia-3d", "property": "the elastic constants, and the bulk, shear and Young's moduli", "method": {"name": "small strains, starting from the crystal as relaxed in r²SCAN", "program": "our DFT code", "run_in": "r²SCAN", "as_run": ["Our DFT code strained the relaxed crystal, in r²SCAN."], "in_general": "The cell is strained slightly along each independent direction, its atoms are relaxed, and the elastic constants are read from the stresses, in the ground state's own method and magnetic order. The moduli are Hill's means for a dense polycrystal at 0 K. They say how a perfect crystal gives at first, and nothing of when it yields or breaks. Our DFT code, VASP or ABINIT gives the forces and stresses, and our own scripts fit the constants to them. Outside our DFT code they also relax the atoms, and they correct VASP's stress for its cutoff."}, "notes": ["Our DFT code strained the relaxed crystal, in r²SCAN."], "values": {"bulk_modulus_in_GPa": 176, "shear_modulus_in_GPa": 90, "Young's_modulus_in_GPa": 231}, "structure": {"cell": {"a": 12.282}, "sites": [["Y", "24c", 0.125, 0, 0.25], ["Ga", "16a", 0, 0, 0], ["Ga", "24d", 0.375, 0, 0.25], ["O", "96h", 0.0276, 0.0552, 0.6499]], "relaxed_in": "r²SCAN", "starting_structure": "a measured one from the Crystallography Open Database"}, "notes_on_the_results": {"notes": ["Elastic constants in GPa (atoms relaxed under strains of about 1%): C₁₁ = 288, C₁₂ = 119, C₄₄ = 93.9.", "A polycrystal, by Hill's mean: bulk modulus 176 GPa, shear modulus 90.0 GPa, Young's modulus 231 GPa, Poisson's ratio 0.28."]}, "run_times": {"this_calculation": ["Our DFT code, r²SCAN relaxation in a fixed cell for the elastic constants, 2 runs (80 atoms, 3×3×3 k-mesh, 6 steps): 2.1 min each on 16 vCPUs (AMD EPYC)."]}}